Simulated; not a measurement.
{"formula": "TlCaBiO4", "space_group": "Imma", "property": "effective masses", "method": {"name": "r²SCAN without spin–orbit coupling or phonons, as the bare bands' conductivity masses, averaged over each edge's carriers at 300 K", "program": "The DFT code and BoltzTraP2 26.3.1", "known_error": "We have no test on bands as narrow as its holes', whose masses depend strongly on the functional, and whose real carriers often hop as small polarons, while in our tests the electrons' masses of 12 semiconductors were 8% off HSE06's."}, "notes": ["A carrier's mass is the harmonic mean over directions.", "The distance to the next band is the least at one k-point, among the states within 0.1 eV of the edge.", "Coordinates of k are in the reciprocal axes of the conventional cell.", "The remaining notes are on the crystal's structure and ground state.", "The gap in r²SCAN is typically 20 to 30% too narrow, by our tests."], "structure": {"cell": {"a": 6.852, "b": 6.924, "c": 9.787}, "sites": [["Tl", "4c", 0.25, 0.25, 0.25], ["Ca", "4e", 0, 0.25, 0.6221], ["Bi", "4a", 0, 0, 0], ["O", "8h", 0, 0.0236, 0.2427], ["O", "8i", 0.2367, 0.25, 0.0155]], "relaxed_in": "r²SCAN", "starting_structure": "a calculated one from the Alexandria database"}, "values": {"electron_mass_mₑ": 0.88, "electron_masses_by_direction_mₑ": {"along a": 0.61, "along b": 1.1, "along c": 1.1}, "electron_density_of_states_mass_mₑ": 0.9, "effective_density_of_conduction_states_at_300_K_per_cm3": 2.2e+19, "conduction_bottom_at": "Γ", "distance_to_the_next_conduction_band_eV": 1.15, "hole_mass_mₑ": 3.2, "hole_masses_by_direction_mₑ": {"along c": 2.0, "along b": 4.1, "along a": 5.9}, "hole_density_of_states_mass_mₑ": 4.5, "effective_density_of_valence_states_at_300_K_per_cm3": 2.4e+20, "valence_top_at": "zone-boundary point k = (0, 0, 1)", "distance_to_the_next_valence_band_eV": 0.15}, "ground_state": {"method": "r²SCAN", "program": "dft", "energy_above_hull_meV_per_atom": 103, "magnetic_order": "none"}, "run_times": {"this_property": ["r²SCAN single point with band energies (14 atoms, 48 k-points, bands at 46 k-points): 25 s on 4 vCPUs (Intel Xeon).", "r²SCAN single point with band energies, 4 runs (14 atoms, 48 k-points): from 18 s to 30 s (both of those: bands at 320 k-points) on 16 vCPUs (Intel Xeon), summing to 98 s.", "BoltzTraP2, band interpolation and Boltzmann transport (14 atoms, 3 bands, 534 irreducible k-points): 3 s on 4 vCPUs (AMD EPYC).", "Together these used 28 vCPU-minutes."]}}